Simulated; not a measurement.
{"formula": "Ca5Ag3", "space_group": "P6_3/mcm", "property": "Bader charges", "method": {"name": "r²SCAN, with Bader's analysis of the density", "program": "our DFT code", "known_error": "In our tests on over 100 crystals, our DFT code's and VASP's mean charges of an element differed by 0.01 e in the median, and by about 0.3 e at most, in perchlorates, where our DFT code's match a calculation with all the electrons."}, "notes": ["A Bader charge is not an oxidation state: in a salt it's usually smaller, and in an alloy it also counts how the atoms share the space.", "Our own script averages the atoms' charges, and gives any maximum of the density on a bond between two like atoms of a non-metal or metalloid to those atoms.", "Electrons between the atoms, as in an electride, count as an atom's unless the density has a maximum there."], "structure": {"cell": {"a": 9.045, "c": 6.703}, "sites": [["Ca", "4d", "1/3", "2/3", 0], ["Ca", "6g", 0.255, 0, 0.25], ["Ag", "6g", 0.606, 0, 0.25]], "relaxed_in": "r²SCAN", "starting_structure": "a calculated one from the Alexandria database"}, "values": {"mean_charges_e": {"Ca": 1.23, "Ag": -2.05}, "mean_basin_volumes_Å3": {"Ca": 18.4, "Ag": 48.5}}, "ground_state": {"method": "r²SCAN", "program": "our DFT code", "energy_above_hull_meV_per_atom": 34, "magnetic_order": "none"}, "notes_on_the_results": {"notes": ["The remaining notes are on the crystal's structure and ground state.", "The crystal lies 34 meV per atom above another structure of this formula, a measured one (COD 1509954) in space group I4/mcm."]}, "run_times": {"this_property": ["Our DFT code, r²SCAN single point with Bader charges (16 atoms, 288 k-points): 19 s on 16 vCPUs (Intel Xeon)."]}}